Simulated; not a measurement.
{"formula": "Se2O3F2", "space_group": "P-1", "property": "refractive index and optical absorption", "method": {"name": "r²SCAN+rVV10 by independent particles, moved to HSE06's gap, without excitons, local fields, phonons or spin–orbit coupling", "program": "dft", "known_error": "In our tests on three crystals of molecules or rare-gas atoms the refractive index was 6 to 9% too high, partly because their relaxed cells are denser than the measured ones."}, "notes": ["Local fields, which are strong in a molecule or a molecular ion, would lower the index most along its bonds, and can halve the birefringence.", "The onsets rest on HSE06's gap, which is too narrow in such crystals, and leave out excitons, which lower a real edge and so take back much of that error, or reverse it. In our two tests, that gap lay 0.3 and 0.4 eV above the measured edge of absorption.", "Coordinates of k are in the reciprocal axes of the conventional cell.", "The remaining notes are on the crystal's structure and ground state.", "In a crystal of molecules, the gap in r²SCAN+rVV10 was typically 35 to 45% narrower than by G₀W₀ in our tests."], "structure": {"cell": {"a": 5.115, "b": 6.32, "c": 6.883, "alpha": 100.21, "beta": 112.59, "gamma": 89.96}, "sites": [["Se", "2i", 0.0268, 0.3776, 0.1992], ["Se", "2i", 0.3768, 0.9742, 0.7422], ["O", "2i", 0.0386, 0.8564, 0.6977], ["O", "2i", 0.1722, 0.6903, 0.0526], ["O", "2i", 0.389, 0.1579, 0.0958], ["F", "2i", 0.2035, 0.4612, 0.7086], ["F", "2i", 0.3785, 0.8107, 0.5032]], "relaxed_in": "r²SCAN+rVV10", "starting_structure": "a guess, made by putting other elements into another crystal's structure, and relaxing or resizing it with learned potentials"}, "values": {"refractive_index_at_long_wavelengths": 1.85, "electronic_permittivity": 3.43, "refractive_index_at_589_nm": 1.89, "refractive_index_at_589_nm_by_polarisation": {"at 22° from b": 1.84, "at 33° from a": 1.86, "at 9° from c": 1.98}, "birefringence_at_long_wavelengths": 0.129, "birefringence_at_589_nm": 0.14, "abbe_number": 30, "onset_of_direct_absorption_at_1_per_μm_eV": 5.3, "onset_above_band_gap_eV": 0.16, "onset_of_direct_absorption_at_10_per_μm_eV": 5.32, "direct_absorption_at_589_nm_per_μm": 0, "efficiency_of_an_ideal_solar_cell_0.5_μm_thick_by_direct_absorption_percent": 0.0}, "ground_state": {"method": "r²SCAN+rVV10", "program": "dft", "energy_above_hull_meV_per_atom": 20, "magnetic_order": "none"}, "notes_on_the_results": {"notes": ["Every transition is moved up by 1.05 eV, which makes the least direct gap 5.30 eV, as in HSE06. The band gap in HSE06 is 5.14 eV, and without phonons nothing is absorbed between the two.", "The transition across r²SCAN+rVV10's least direct gap, at a point near k = (−0.38, 0.19, 0.49), is weak: its Kane energy 2|p|²/m is 0.48 eV, as a mean over polarisations. The first transition at that point whose mean Kane energy is 1 eV or more lies 1.18 eV higher. But absorption is strong just above that gap, so the transition across the least direct gap doesn't describe the edge.", "The polarisations' onsets lie close together: their spread, from where one reaches 1 per μm to where all do, is 0.03 eV.", "Up to 12 eV, the mean ε₂, smoothed by 0.1 eV, has peaks of 2.9 at 5.5 eV, 4.6 at 6.6 eV and 3.8 at 8.2 eV."]}, "run_times": {"this_property": ["HSE06 single point with band energies (14 atoms, 36 k-points, bands at 9 k-points): 22 s on 16 vCPUs (Intel Xeon).", "r²SCAN+rVV10 single point with independent-particle optics (14 atoms, 96 k-points, 48-point k-mesh for the optics, 108 bands, k·p interpolation between the k-points): 24 s on 16 vCPUs (Intel Xeon).", "r²SCAN+rVV10 single point with independent-particle optics (14 atoms, 96 k-points, 1 k-point for the optics, 25 empty bands): 18 s on 16 vCPUs (Intel Xeon).", "Together these used 17 vCPU-minutes."]}}